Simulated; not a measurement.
{"formula": "AuCr2HS4", "space_group": "P-6m2", "property": "magnetic ordering temperature, exchange couplings and magnons", "method": {"name": "r²SCAN fit to collinear orders' energies, with a classical Monte Carlo", "program": "The DFT code and UppASD 6.0.2", "known_error": "On insulators in our tests, it came within a quarter of the measured ordering temperature for 8 of 17, and was mostly too high."}, "notes": ["The couplings are from the energies of collinear orders, with the relaxed crystal held. 15 runs were made, in cells of up to 32 atoms. The k-meshes have 18 to 98 points.", "The magnons are from linear spin-wave theory without anisotropy.", "The Curie–Weiss temperature is much rougher than an ordering temperature, and can have the wrong sign where couplings compete.", "A coupling's neighbours are the number of such pairs that an atom of its first site has, on average.", "With the same couplings, quantum spins S would have mean-field and Curie–Weiss temperatures (S + 1)/S times as large as these classical ones.", "For Cr, Mn, Fe and Ni, r²SCAN's couplings are about 1.2 to 2.2 times too strong (judging by Alaei et al., arXiv:2504.15764). Classical spins order too low, which partly hides that in the temperature.", "The values leave out spin–orbit coupling.", "The remaining notes are on the crystal's structure and ground state.", "With spin–orbit coupling a gap in r²SCAN is usually too narrow, so it needn't be nearer the real one than the gap without.", "r²SCAN can choose the wrong magnetic order, or give one to a crystal that really has none."], "caution": "The crystal's structure or ground state is in some doubt; see the notes after the results.", "values": {"neel_temperature_K": 107, "mean_field_temperature_K": 179, "curie_weiss_temperature_K": 81, "model_keeps_the_order": true, "magnon_bandwidth_meV": 47, "fastest_magnon_speed_km_per_s": 7.5, "slowest_magnon_speed_km_per_s": 2.3, "mean_spins_with_what_they_induce_μB": {"Cr": 3.0}, "chief_couplings": [{"pair": "Cr–Cr", "distance_Å": 3.55, "neighbours": 6, "spins": "parallel", "J_meV": 7.21}, {"pair": "Cr–Cr", "distance_Å": 5.77, "neighbours": 1, "spins": "opposed", "J_meV": -6.85}, {"pair": "Cr–Cr", "distance_Å": 6.77, "neighbours": 6, "spins": "opposed", "J_meV": -0.36}, {"pair": "Cr–Cr", "distance_Å": 7.1, "neighbours": 1, "spins": "opposed", "J_meV": -3.69}, {"pair": "Cr–Cr", "distance_Å": 7.1, "neighbours": 6, "spins": "parallel", "J_meV": -1.62}]}, "structure": {"cell": {"a": 3.551, "c": 12.873}, "sites": [["Au", "1a", 0, 0, 0], ["Cr", "2h", "1/3", "2/3", 0.2759], ["H", "1f", "2/3", "1/3", 0.5], ["S", "2g", 0, 0, 0.1785], ["S", "2i", "2/3", "1/3", 0.3735]], "relaxed_in": "r²SCAN", "starting_structure": "a calculated one from the Open Quantum Materials Database"}, "ground_state": {"method": "r²SCAN", "program": "dft", "energy_above_hull_meV_per_atom": 26, "magnetic_order": "antiferromagnetic"}, "notes_on_the_results": {"notes": ["They are fitted to E = −Σ J e·e over pairs of unit vectors, so a positive J favours parallel spins. There are 6 couplings, out to 7.1 Å, which take in those of longer bonds. Of the couplings, 1 is too small to tell from none, and taken as none. The fit misses the energies by 0.31 meV per spin, where those energies span 36 meV per spin.", "All of one atom's couplings add up to: Cr +46.3 meV. In such a sum each counts as positive where it favours this order. In the model, parallel spins lie 13 meV per spin above this order, with the structure held.", "In the model this order is stable against every small turn, so no spiral, canting or other order lies lower.", "The remaining notes are on the crystal's structure and ground state.", "Without a U, the gap in r²SCAN of a compound with moments on an open d shell can be several times too narrow."]}, "run_times": {"this_property": ["r²SCAN single point, 12 runs (spin-polarised): from 10 s (8 atoms, 98 k-points) to 72 s (32 atoms, 18 k-points) on 4 vCPUs (Intel Xeon), summing to 7.2 min.", "r²SCAN single point, 3 runs (32 atoms, 21 k-points, spin-polarised): 22 to 31 s each on 16 vCPUs (Intel Xeon), summing to 77 s.", "UppASD, classical Heisenberg Monte Carlo temperature scan with the model's ground state and spin waves (2 spins and 20 couplings per cell, supercells of some thousands of spins): 16 s on 16 vCPUs (Intel Xeon).", "Together these used 54 vCPU-minutes."]}}